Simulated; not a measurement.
{"formula": "Li6Yb(BO3)3", "space_group": "P2_1/c", "property": "Bader charges", "method": {"name": "r²SCAN, with Bader's analysis of the density", "program": "our DFT code", "known_error": "In our tests on over 100 crystals, our DFT code's and VASP's mean charges of an element differed by 0.01 e in the median, and by about 0.3 e at most, in perchlorates, where our DFT code's match a calculation with all the electrons."}, "notes": ["Sites are numbered by element in the order of the structure's list, and are given only where an element's atoms differ by 0.05 e or more.", "A Bader charge is not an oxidation state: in a salt it's usually smaller, and in an alloy it also counts how the atoms share the space.", "Our own script averages the atoms' charges, and gives any maximum of the density on a bond between two like atoms of a non-metal or metalloid to those atoms.", "The values leave out spin–orbit coupling.", "The remaining notes are on the crystal's structure and ground state.", "r²SCAN binds trivalent Yb too weakly, by about 0.6 eV for each Yb atom beyond its usual error, and divalent YbCl₂ by 0.4, in our tests against measurement. It also puts Yb's filled 4f levels too high, which narrows the gap of a compound of divalent Yb or closes it.", "Beside the open 4f shell of trivalent Ce, Eu or Yb, the gap in r²SCAN usually opens at the 4f levels, and was 4 to 8 times too narrow in our tests on five oxides.", "With spin–orbit coupling a gap in r²SCAN is usually too narrow, so it needn't be nearer the real one than the gap without.", "r²SCAN can choose the wrong magnetic order, or give one to a crystal that really has none."], "caution": "The crystal's structure or ground state is in some doubt; see the notes after the results.", "values": {"mean_charges_e": {"Li": 0.9, "Yb": 2.2, "B": 2.4, "O": -1.64}, "charges_of_unlike_sites_e": {"O1": -1.68, "O2": -1.63, "O3": -1.69, "O4": -1.65, "O5": -1.63, "O6": -1.58, "O7": -1.64, "O8": -1.68, "O9": -1.61}, "mean_basin_volumes_Å3": {"Li": 3.0, "Yb": 11.9, "B": 1.6, "O": 16.6}}, "structure": {"cell": {"a": 7.131, "b": 16.257, "c": 6.583, "beta": 105.17}, "sites": [["Li", "4e", 0.046, 0.0301, 0.1704], ["Li", "4e", 0.0625, 0.7052, 0.0446], ["Li", "4e", 0.1934, 0.535, 0.0545], ["Li", "4e", 0.2161, 0.2055, 0.8671], ["Li", "4e", 0.3641, 0.0533, 0.9169], ["Li", "4e", 0.4298, 0.0033, 0.323], ["Yb", "4e", 0.4203, 0.6909, 0.8467], ["B", "4e", 0.0609, 0.6157, 0.6887], ["B", "4e", 0.2155, 0.1214, 0.5001], ["B", "4e", 0.414, 0.6356, 0.3375], ["O", "4e", 0.0368, 0.0886, 0.4152], ["O", "4e", 0.0803, 0.6989, 0.7305], ["O", "4e", 0.1078, 0.0797, 0.9246], ["O", "4e", 0.2241, 0.5683, 0.7686], ["O", "4e", 0.2422, 0.2033, 0.5598], ["O", "4e", 0.3519, 0.686, 0.1641], ["O", "4e", 0.383, 0.0748, 0.5378], ["O", "4e", 0.4085, 0.5526, 0.3235], ["O", "4e", 0.4924, 0.6742, 0.5286]], "relaxed_in": "r²SCAN", "starting_structure": "a measured one from the Crystallography Open Database"}, "ground_state": {"method": "r²SCAN", "program": "our DFT code", "energy_above_hull_meV_per_atom": 3, "magnetic_order": "ferromagnetic", "kind_of_order_is_decided_in_this_method": false}, "notes_on_the_results": {"notes": ["The remaining notes are on the crystal's structure and ground state.", "The magnetic order is undecided, since the lowest states are too close to rank with confidence.", "The ground state's band edges weren't searched for again with spin–orbit coupling, so its gap with that may be too wide."]}, "run_times": {"this_property": ["Our DFT code, r²SCAN single point with Bader charges (76 atoms, 60 k-points, spin-polarised): 3.6 min on 16 vCPUs (Intel Xeon)."]}}